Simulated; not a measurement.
{"material": "amorphous Y₃₇Si₃₃Al₃₀ oxynitride with 15% N", "nominal_atomic_percent": {"Al": 11.77, "N": 9.11, "O": 51.65, "Si": 12.95, "Y": 14.52}, "how_its_cells_were_made": "The learned potential PET-MAD-S 1.6 cooled 6 melts of about 101 atoms (starting temperature 3700 to 4400 K) at 82 to 97 K/ps, with its pressure corrected to DFT's, to 45% of their starting temperature, and then to 300 K in a few ps. VASP, in r²SCAN+rVV10 without spin, then relaxed each glass's atoms and volume at 0 K. Springs kept the hot anions from pairing. So fast a quench leaves more disorder than a real glass has, and the composition may really crystallise or unmix.", "cell": "Number 1 of 6. One cell's values scatter about the glass's.", "atoms_in_the_cell": {"Al": 12, "N": 9, "O": 53, "Si": 13, "Y": 15}, "structure": {"method": "A learned potential's quench, last relaxed in r²SCAN+rVV10 by our DFT code.", "cubic_cell_side_angstrom": 10.889, "positions_angstrom": {"Al": [[8.75, 2.95, 9.9], [8.34, 9.52, 6.46], [5.99, 0.51, 6.73], [7.2, 6.62, 6.71], [1.13, 6.44, 7.23], [10.27, 1.63, 0.92], [7.29, 7.72, 1.5], [8.51, 6.32, 10.32], [0.45, 1.91, 8.96], [1.12, 2.73, 3.31], [9.11, 4.66, 7.78], [1.58, 9.2, 7.32]], "N": [[2.89, 6.47, 3.83], [8.54, 1.51, 5.61], [0.58, 3.68, 9.36], [6.87, 6.76, 0.0], [5.79, 1.98, 7.83], [0.16, 1.55, 7.11], [5.9, 6.91, 7.96], [1.16, 5.31, 5.7], [4.83, 5.38, 9.8]], "O": [[9.9, 0.11, 1.55], [0.9, 2.4, 1.56], [7.97, 1.6, 3.02], [2.49, 3.73, 3.84], [7.38, 5.29, 2.78], [4.8, 1.12, 10.17], [10.17, 6.12, 7.64], [2.36, 7.82, 6.49], [1.38, 10.3, 5.99], [0.72, 1.32, 4.33], [7.09, 0.14, 9.63], [7.12, 6.64, 4.91], [9.71, 6.29, 0.68], [6.35, 3.2, 4.15], [3.34, 10.63, 1.04], [1.17, 5.9, 1.81], [6.7, 9.81, 6.87], [4.88, 8.05, 5.17], [1.84, 1.12, 9.75], [0.26, 9.09, 3.6], [7.76, 9.27, 0.77], [9.84, 3.88, 6.2], [2.65, 4.29, 10.81], [2.67, 1.77, 6.06], [9.6, 5.92, 4.52], [3.94, 5.97, 1.5], [8.81, 4.74, 9.58], [7.49, 4.95, 7.12], [8.26, 9.69, 4.72], [3.49, 1.64, 2.74], [6.03, 0.91, 4.97], [2.32, 8.12, 1.79], [9.23, 3.1, 0.82], [2.7, 9.71, 8.51], [9.95, 1.4, 10.03], [7.05, 2.64, 10.32], [0.23, 9.05, 10.86], [8.9, 2.79, 8.1], [4.05, 4.72, 5.55], [8.99, 7.74, 9.39], [9.49, 9.64, 7.81], [8.58, 7.55, 2.76], [4.39, 10.7, 6.76], [8.57, 7.74, 6.71], [10.71, 3.81, 3.69], [4.72, 8.3, 9.97], [3.71, 10.13, 3.79], [4.87, 3.56, 1.1], [0.45, 8.06, 7.95], [5.6, 0.02, 2.24], [2.12, 5.81, 8.54], [3.27, 3.39, 8.42], [5.89, 8.03, 2.53]], "Si": [[4.21, 4.84, 0.33], [2.12, 4.3, 9.12], [8.23, 6.3, 3.75], [6.23, 1.53, 9.41], [9.7, 7.83, 7.94], [4.0, 0.11, 2.49], [2.59, 5.11, 4.81], [1.23, 1.05, 5.89], [7.33, 1.89, 4.49], [5.65, 6.88, 9.69], [10.61, 4.74, 5.0], [2.57, 6.57, 2.19], [9.55, 2.26, 6.67]], "Y": [[5.21, 6.37, 3.79], [4.53, 8.57, 7.28], [6.07, 9.56, 4.17], [4.24, 2.52, 4.66], [2.31, 9.22, 10.61], [7.09, 3.31, 1.84], [3.47, 1.13, 8.15], [9.75, 10.84, 3.7], [5.78, 9.98, 0.22], [9.19, 9.99, 10.18], [2.24, 8.68, 4.37], [3.07, 2.03, 0.52], [0.07, 4.57, 0.53], [5.25, 4.49, 7.81], [10.73, 7.92, 1.79]]}}, "density": {"method": "The volume that VASP's r²SCAN+rVV10 gave after the learned potential's quench.", "known_error": "It was 4% from the measured density (root mean square) in 45 oxide glasses and dense films.", "g_per_cm3": 3.85}, "thermal_conductivity": {"method": "Calculated by the harmonic theory of Allen and Feldman, in r²SCAN+rVV10 without spin, by our plane-wave PAW DFT code. That relaxed the cell's atoms again at its volume, to 0.003 eV/Å, and found its force constants by perturbation theory, at 500 eV and Γ. They were interpolated to 4×4×4 wavevectors, with the long-ranged forces of the Born charges. A mode's diffusivity sums its couplings to the others by the heat flux, and we gave that sum's delta function a Gaussian's standard deviation of 1.3 meV, which is four spacings of the lower half of the modes. The modes have Bose–Einstein statistics, and the structure is frozen at every temperature. Anharmonicity, the long free paths of sound waves, any electrons' heat and a film's interfaces are left out.", "known_error": "It usually reads low, and it failed its check on films. For about 55 bulk oxide glasses at room temperature, it gave a median 0.8 of the measured value, and 0.65 to 1.1 for eight in ten. About a quarter of those were measured as diffusivities, which we multiplied by our own heat capacities. For 19 oxide and nitride films the median was 0.8 too, but that range was 0.5 to 1.6, and it predicted the changes between one laboratory's films no better than assuming none. In–Zn and In–Ga–Zn oxides read 0.45 to 0.75, and no oxide of Hf or Zr could be checked. Other temperatures are nearly unchecked, and the cold values can be much lower still, as Si₃N₄'s was at 100 K.", "at_300_k_w_per_m_k": 0.929, "along_x_y_and_z_at_300_k_w_per_m_k": [0.909, 0.921, 0.957], "by_temperature_w_per_m_k": {"100 K": 0.457, "150 K": 0.639, "200 K": 0.768, "250 K": 0.861, "300 K": 0.929, "400 K": 1.02, "500 K": 1.07, "600 K": 1.1}}, "dielectric_response": {"method": "Perturbation theory in r²SCAN+rVV10 by our DFT code, on a shifted 2×2×2 mesh, with the ions' part from the harmonic modes at Γ. One soft mode can dominate that part in a cell.", "known_error": "These weren't themselves checked against measurements. In 356 oxide cells both constants were a median 2% above those of a method in VASP, whose static constant erred by about 25% against measured oxides. That one was 1.6 to 1.8 times too high for five of nine films with much La or Zr, and only 0.4 to 0.6 of the four highest measured constants, those of Nb₂O₅, SrTa₂O₆, LaLuO₃ and a bismuth borate.", "electronic_dielectric_constant": 3.31, "static_dielectric_constant": 11.6, "mean_born_charges_e": {"Al": 2.73, "N": -2.32, "O": -2.03, "Si": 3.13, "Y": 3.66}}, "run_times": ["r²SCAN+rVV10 relaxation, perturbation theory with a field and Allen–Feldman sums in our DFT code (102 atoms): 427 s on 16 vCPUs (AMD EPYC)."]}